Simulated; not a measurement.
{"formula": "PdAu3In", "space_group": "Cmcm", "property": "band gap", "method": {"name": "HSE06, without phonons or spin–orbit coupling", "program": "dft", "known_error": "In our tests HSE06 closed several narrow gaps, of up to 0.3 eV, and an optical one of 0.75 eV. A zero can also be false where the real crystal has a lower symmetry."}, "structure": {"cell": {"a": 4.116, "b": 21.665, "c": 3.929}, "sites": [["Pd", "4c", 0, 0.1471, 0.25], ["Au", "4c", 0, 0.5527, 0.25], ["Au", "4c", 0, 0.751, 0.25], ["Au", "4c", 0, 0.9515, 0.25], ["In", "4c", 0, 0.3483, 0.25]], "relaxed_in": "r²SCAN", "starting_structure": "a calculated one from the Alexandria database"}, "values": {"band_gap_eV": 0.0, "band_gap_with_spin_orbit_eV": null}, "ground_state": {"method": "r²SCAN", "program": "dft", "energy_above_hull_meV_per_atom": 0, "band_gap_eV": 0.0, "band_gap_with_spin_orbit_eV": 0.0, "magnetic_order": "none"}, "notes_on_the_results": {"notes": ["HSE06 with spin–orbit coupling wasn't run, since so plain a metal would have no gap with it either."]}, "run_times": {"this_property": ["HSE06 single point with band energies (10 atoms, 100 k-points, bands at 10 k-points): 32 s on 16 vCPUs (AMD EPYC)."]}}